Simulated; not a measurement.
{"formula": "CdCr2PaO8", "space_group": "I-4m2", "property": "relaxed structure and formation energy", "method": {"name": "r²SCAN+U (U = 1 eV on Cr)", "program": "dft", "known_error": "On oxides and halides with a U in our tests, it missed measured formation enthalpies by 0.03 eV per atom and volumes by 1% on average."}, "notes": ["A learned potential took the relaxation's first steps, and DFT finished it. No distortion of lower symmetry was looked for, except any that an order of spins or orbitals brings, so the crystal may be unstable against one.", "The values with spin–orbit coupling rest on a further run, with no atom moved and the spins started along c. All the others leave it out. With Pa to Cm we haven't tested the coupling's effect on the formation energy against measurement, and it can differ much between functionals and between programs.", "The hull is built from a list of measured and predicted phases of these elements, in the same method. Most of those were relaxed by a learned potential and then loosely by DFT, which in a few left the potential's cell as it was.", "The energies of the metals with a U, and of O₂, F₂ and Cl₂, each have a shift that is fitted to measured formation enthalpies.", "A label such as Cr1 counts that element's sites, in the structure's order.", "The formation energy is relative to hcp Cd, Cr's fitted energy, tetragonal Pa and O₂'s fitted energy.", "Our list of phases has no other structure of this formula, so none was compared.", "Few compounds of Pa have been made, so a missing competing phase is likelier than usual.", "Protactinium has no stable isotope, so this crystal is radioactive.", "r²SCAN+U can choose the wrong magnetic order, or give one to a crystal that really has none."], "caution": "Some of these results are doubtful; see the notes after them.", "structure": {"cell": {"a": 7.023, "c": 6.405}, "sites": [["Cd", "2a", 0, 0, 0], ["Cr", "2b", 0, 0, 0.5], ["Cr", "2c", 0, 0.5, 0.25], ["Pa", "2d", 0, 0.5, 0.75], ["O", "8i", 0.1979, 0, 0.3317], ["O", "8i", 0.318, 0, 0.9242]], "relaxed_in": "r²SCAN+U (U = 1 eV on Cr)", "before_relaxation": {"source": "a calculated one from the Alexandria database", "space_group": "I-4m2", "cell": {"a": 7.114, "c": 6.486}, "sites": [["Cd", "2a", 0, 0, 0], ["Cr", "2b", 0, 0, 0.5], ["Cr", "2c", 0, 0.5, 0.25], ["Pa", "2d", 0, 0.5, 0.75], ["O", "8i", 0.2005, 0, 0.3313], ["O", "8i", 0.3186, 0, 0.9265]]}}, "values": {"formation_energy_eV_per_atom": -2.348, "energy_above_hull_meV_per_atom": 126, "band_gap_eV": 0.22, "gap_is_direct": true, "least_direct_gap_eV": 0.22, "density_g_per_cm3": 6.05, "volume_Å3_per_atom": 13.16, "magnetic_order": "ferromagnetic", "kind_of_order_is_decided_in_this_method": true, "net_moment_μB_per_formula_unit": 3.0, "formation_energy_with_spin_orbit_eV_per_atom": -2.356, "band_gap_with_spin_orbit_eV": 0.22, "dimensions_of_bonding": 3, "is_polar": false, "nearest_neighbours_Å": {"Cr–O": 1.7, "Pa–O": 2.18, "Cd–O": 2.29}, "neighbours": {"Cd": "8 O (4 at 2.29 and 4 at 2.54 Å)", "Cr1": "4 O at 1.76 Å [CrO₄ tetrahedron, angles 104 to 112°]", "Cr2": "4 O at 1.70 Å [CrO₄ tetrahedron, angles 98 to 116°]", "Pa": "8 O (4 at 2.18 and 4 at 2.45 Å) [distorted PaO₈ triangular dodecahedron]", "O1": "1 Cr at 1.76 Å, 1 Pa at 2.18 Å and 1 Cd at 2.54 Å", "O2": "1 Cr at 1.70 Å, 1 Cd at 2.29 Å and 1 Pa at 2.45 Å"}, "shortest_distances_of_other_pairs_Å": {"Cd–Cr": 3.2, "Cr–Pa": 3.2, "Cd–Pa": 3.86, "Cr–Cr": 3.86}, "lowest_mixture_of_other_formulas": [{"formula": "CrO2", "space_group": "P4_2/mnm", "share_of_atoms": 0.375, "formation_energy_eV_per_atom": -2.077, "structure_is_from": "the Materials Project"}, {"formula": "CdPa2O6", "space_group": "Immm", "share_of_atoms": 0.375, "formation_energy_eV_per_atom": -3.429, "structure_is_by_analogy": true}, {"formula": "CdCrO4", "space_group": "Cmcm", "share_of_atoms": 0.25, "formation_energy_eV_per_atom": -1.638, "structure_is_from": "the Materials Project"}], "energy_above_that_mixture_meV_per_atom": 126}, "notes_on_the_results": {"notes": ["Through its 8 O, Cd shares edges with 2 Cr and 4 Pa, and corners with 4 Cr. Through its 4 O, Cr1 shares edges with 2 Cd, and corners with 4 Pa. Through its 4 O, Cr2 shares edges with 2 Pa, and corners with 4 Cd. Through its 8 O, Pa shares edges with 4 Cd and 2 Cr, and corners with 4 Cr.", "The gap depends on the magnetic order: on the k-points of the final runs in r²SCAN+U, an order with opposed spins at +3.8 meV per Cr has a gap about 0.3 eV wider than the given order's.", "Occupations of the d shells' natural orbitals, out of 1 for each spin, with U = 1 eV on Cr: Cr1, majority 0.96, 0.95, 0.36 × 2, 0.34 and minority 0.30 × 2, 0.28, 0.19 × 2; Cr2, majority 0.96, 0.46, 0.43, 0.40 × 2 and minority 0.37 × 2, 0.35, 0.32, 0.25.", "The electrons with a U may settle in several states, and this is the lowest that a search found in this cell.", "The band gap is direct, at the zone-boundary point k = (0.5, 0.5, 0.5). Both edges of the gap belong to the majority spin. The valence bands are as high at the zone-boundary point k = (0.5, 0, 0.5), to within 0.01 eV. Here k is in the reciprocal axes of the conventional cell.", "Spin–orbit coupling changes the gap by at most a third, and on average narrows the direct gaps by under a third of the least one, so the bands are taken not to be inverted by it.", "In our tests on oxides of tetravalent or pentavalent Cr, so narrow a gap in r²SCAN with a U was typically a quarter of HSE06's. So it may be several times too narrow, though the only one that we could set against measurement was too wide."]}, "run_times": {"relaxation_and_ground_state": ["The learned potential PET-OMat, first guess at the structure, which DFT may not use (12 atoms): 6 s on 4 vCPUs (AMD EPYC).", "r²SCAN+U single point, 20 runs: from 13 s (12 atoms, 72 k-points, light settings) to 2.9 min (24 atoms, 48 k-points, spin-polarised, light settings) on 4 vCPUs (Intel Xeon), summing to 17 min.", "r²SCAN+U single point, 8 runs (spin-polarised): from 19 s (24 atoms, 64 k-points, light settings) to 3.7 min (48 atoms, 64 k-points) on 16 vCPUs, summing to 10 min.", "r²SCAN+U search for the lowest filling of the orbitals, 2 runs (12 atoms, 3×3×3 k-mesh, spin-polarised, light settings): 17 to 64 s each on 4 vCPUs (Intel Xeon).", "r²SCAN+U relaxation (12 atoms, 5×5×5 k-mesh, spin-polarised, 7 steps): 83 s on 16 vCPUs (AMD EPYC).", "r²SCAN+U single point with band energies, 3 runs (12 atoms, 256 k-points, spin-polarised): from 23 s (bands at 37 k-points) to 41 s (bands at 95 k-points) on 16 vCPUs (Intel Xeon), summing to 97 s.", "r²SCAN+U single point with band energies (12 atoms, 72 k-points, bands at 14 k-points, spin-polarised): 53 s on 4 vCPUs (Intel Xeon).", "r²SCAN+U+SOC single point with band energies, 2 runs (12 atoms, 72 k-points): 39 s (bands at 14 k-points) and 1.8 min (with a search for the band edges over many further k-points) on 16 vCPUs.", "Together these used 5.4 vCPU-hours."]}}